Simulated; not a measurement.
{"formula": "YCr6Ge6", "space_group": "Amm2", "property": "vacancy", "of": {"defect": "Y vacancy", "charge": 0}, "method": {"name": "r²SCAN supercell, relaxed in a fixed cell", "program": "dft", "known_error": "In 25 pure metals the vacancy's energy was 0.3 eV from the measured one on average and up to 1.1 eV off; no alloy or metallic compound was checked, and of magnetic compounds only two oxides, whose O vacancies were 0.3 and 0.9 eV too high."}, "notes": ["It is in an antiferromagnetic supercell of 52 atoms that repeats every 9.8 Å.", "In the compound the chemical potential of Y is at most its element's, and wherever it is lower, the vacancy costs less by as much.", "The remaining notes are on the crystal's structure and ground state.", "r²SCAN can give a metal moments that are too large, or that the real one lacks, and can choose the wrong order.", "r²SCAN's large moments on Cr made several metals' volumes over 5% too large in our tests."], "caution": "The crystal's structure or ground state is in some doubt; see the notes after the results.", "structure": {"cell": {"a": 8.286, "b": 9.376, "c": 5.295}, "sites": [["Y", "2a", 0, 0, 0], ["Cr", "4c", 0.253, 0, 0.4798], ["Cr", "8f", 0.2508, 0.2437, 0.2621], ["Ge", "4c", 0.3473, 0, 0.9801], ["Ge", "4d", 0, 0.1619, 0.5073], ["Ge", "4e", 0.5, 0.1647, 0.5145]], "relaxed_in": "r²SCAN", "starting_structure": "a calculated one from the Materials Project"}, "values": {"formation_energy_with_its_atom_put_in_its_element_eV": 3.12, "the_same_with_no_atom_moved_eV": 3.44, "element_as": "hcp Y (space group P6_3/mmc, ferromagnetic in r²SCAN, unlike the real metal; the moments lower that metal by about 40 meV per Y atom)", "change_of_net_moment_muB": 0.1}, "ground_state": {"method": "r²SCAN", "program": "dft", "energy_above_hull_meV_per_atom": 0, "magnetic_order": "antiferromagnetic"}, "notes_on_the_results": {"notes": ["Relaxing moves the nearest atoms: 8 Ge by 0.06 to 0.23 Å inwards; 10 Cr by 0.01 Å outwards on average.", "A learned potential (PET-OMat) gave DFT its first guess, and found no other low minimum by pushing the atoms around this vacancy.", "The remaining notes are on the crystal's structure and ground state.", "The crystal's relaxation began in space group P6/mmm with 13 atoms in the primitive cell, and didn't keep that symmetry.", "A non-collinear magnetic order, of which none was calculated, is likely to be lower."]}, "run_times": {"this_property": ["The learned potential PET-OMat, relaxations of a supercell with a vacancy (51 atoms, 1 defect position): 20 s on 16 vCPUs (AMD EPYC).", "r²SCAN relaxation in a fixed cell, 2 runs (3×3×3 k-mesh, spin-polarised, 6 steps): 2.1 min (51 atoms) and 3.4 min (52 atoms) on 16 vCPUs (Intel Xeon).", "r²SCAN single point, 4 runs (spin-polarised): from 17 s (26 atoms, 54 k-points) to 3.4 min (51 atoms, 180 k-points) on 16 vCPUs (Intel Xeon), summing to 6.7 min.", "Together these used 3.3 vCPU-hours.", "Its runs, timed or not, include those on the perfect crystal, but not any shared ones behind its element's energy."]}}